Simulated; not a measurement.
{"material": "amorphous Si₀.₉Lu₀.₁O₁.₉₅ on Si", "family": "amorphous insulators on silicon, germanium and other cubic channels", "design": {"channel": "Si", "host": "Si", "guest": "Lu", "share": 0.1, "nitrogen": 0}, "what": "one periodic stack of amorphous Si₀.₉Lu₀.₁O₁.₉₅ and Si(001), with two interfaces", "formula": "Lu4O98Si126", "method": "A stack is periodic, with two abrupt interfaces on Si(001), and has no native oxide, interlayer, hydrogen or fixed charge. The insulator has just enough extra anions to take the electrons of the faces' cut bonds. The insulator was melted and quenched between the faces by the learned potential PET-MAD, with every mass set to 25 u, under restraints that keep the channel whole, its back bonds free of anions, the anions apart and the film unpolarised. Then r²SCAN relaxed it for up to about eight steps at one k-point, with the channel's inner planes held, and lined up the two sides by the potentials at their atoms. The insulator's edges are medians over 6 cells of the glass alone, which PET-MAD quenched and r²SCAN relaxed. They are from PBE0 with 1/ε∞ of exact exchange, in one snapshot of PET-MAD's zero-point and 300 K vibrations. The channel's edges are HSE06's at r²SCAN's lattice, with the valence edge raised as spin–orbit coupling raises r²SCAN's. The code is our DFT code, but for the channel's lattice and spin–orbit shift and the glass's ε∞, which are VASP's.", "check_against_measurements": {"summary": "This method failed its check, against internal photoemission from one group on 12 channels and photoemission from seven groups on silicon. Between channels, a change in the insulator's conduction edge over the channel's valence edge was 0.68 eV off (root mean square), where 0.5 was allowed and predicting no change gives 0.70. A change of insulator was 0.69 eV off for electrons, against 0.64, and 0.87 for holes, against 0.92. Without silica, both were about twice as far off as predicting no change. Against internal photoemission, the conduction edges of insulators other than silica lay 0.5 eV too low on silicon, on average, and 0.5 eV too high on germanium. Barriers for holes were 0.7 eV too high on average, and Al₂O₃'s and HfO₂'s on silicon 0.9 to 2.3 eV too high. Nine of the alloy channels weren't compared, SiGe among them. The channel's gap, which the barrier for electrons subtracts, is unchecked, as are the density, the permittivity and the bonds.", "properties": {}}, "caveats": ["The potential feels no long-range field, and it sets where the ions near the interface end up, and so the interface's dipole. Melting eight pairs again in r²SCAN moved their mean barriers by up to 0.7 eV, and the standard errors leave that out.", "A stack has a gap if r²SCAN gives it over 0.3 eV at its one k-point. The others are averaged in, and the mean is unsound if they are the majority.", "By our own rule, a cell is partly crystallised if its cations' strongest Bragg peak is over half a perfect crystal's. Glassy ones have 0.15 to 0.4 of it, and some lie between.", "The hybrid's gaps of these glasses can miss those of real films by about 2 eV either way. Silica's is 9.9 eV against a measured 8.9 (Afanas'ev and Stesmans, 2000)."], "against_photoemission": "This very pair wasn't compared. In the check's SiO₂ on Si, the insulator's conduction edge over the channel's valence edge is 0.11 eV below the median of 3 series of measurements (whose values span 0.2 eV), and the barrier for holes is 1.13 eV above the median of 5 series of measurements (whose values span 0.5 eV). This design may miss by another amount.", "this_stack": {"electron_barrier_ev": 3.077, "hole_barrier_ev": 4.714, "r2scan_gap_at_one_k_point_ev": 0.313}, "mean_of_all_stacks": {"electron_barrier_ev": 2.852, "hole_barrier_ev": 4.941, "percent_with_a_gap": 90.0}, "partly_crystallised": false, "strongest_bragg_peak_of_the_cations": 0.22, "mean_atom_of_the_channel_faces": {"bonds_to_insulator_anions": 1.938, "bonds_to_insulator_cations": 0.0, "bonds_along_the_face": 0.0, "share_with_under_four_bonds": 0.125}, "largest_force_left_ev_angstrom": 0.119, "quench_ps": 13.8, "structure_from_learned_potential": {"lattice_angstrom": [[10.88, 0.0, 0.0], [0.0, 10.88, 0.0], [0.0, 0.0, 32.314]], "sites_fractional": [["Si", 0.9938, 0.988, 0.4097], ["Si", 0.1884, 0.203, 0.4108], ["Si", 0.9761, 0.5068, 0.432], ["Si", 0.3065, 0.7875, 0.4197], ["Si", 0.5035, 0.999, 0.4083], ["Si", 0.7189, 0.1796, 0.4314], ["Si", 0.4865, 0.4602, 0.4267], ["Si", 0.7821, 0.7876, 0.4191], ["Si", 0.1134, 0.3893, 0.385], ["Si", 0.3627, 0.1261, 0.3757], ["Si", 0.1369, 0.8621, 0.3777], ["Si", 0.3892, 0.6174, 0.3837], ["Si", 0.6244, 0.3483, 0.3852], ["Si", 0.8637, 0.1226, 0.3774], ["Si", 0.636, 0.8733, 0.3731], ["Si", 0.8683, 0.6209, 0.3809], ["Si", 0.9972, 0.2543, 0.3392], ["Si", 0.2453, 0.9954, 0.3344], ["Si", 0.9992, 0.7417, 0.3377], ["Si", 0.2518, 0.5006, 0.3403], ["Si", 0.4976, 0.2496, 0.3369], ["Si", 0.7517, 0.0019, 0.3328], ["Si", 0.5019, 0.7437, 0.337], ["Si", 0.7417, 0.4912, 0.3402], ["Si", 0.125, 0.125, 0.2946], ["Si", 0.375, 0.375, 0.2946], ["Si", 0.125, 0.625, 0.2946], ["Si", 0.375, 0.875, 0.2946], ["Si", 0.625, 0.125, 0.2946], ["Si", 0.875, 0.375, 0.2946], ["Si", 0.625, 0.625, 0.2946], ["Si", 0.875, 0.875, 0.2946], ["Si", 0.0, 0.0, 0.2525], ["Si", 0.25, 0.25, 0.2525], ["Si", 0.0, 0.5, 0.2525], ["Si", 0.25, 0.75, 0.2525], ["Si", 0.5, 0.0, 0.2525], ["Si", 0.75, 0.25, 0.2525], ["Si", 0.5, 0.5, 0.2525], ["Si", 0.75, 0.75, 0.2525], ["Si", 0.125, 0.375, 0.2104], ["Si", 0.375, 0.125, 0.2104], ["Si", 0.125, 0.875, 0.2104], ["Si", 0.375, 0.625, 0.2104], ["Si", 0.625, 0.375, 0.2104], ["Si", 0.875, 0.125, 0.2104], ["Si", 0.625, 0.875, 0.2104], ["Si", 0.875, 0.625, 0.2104], ["Si", 0.0, 0.25, 0.1683], ["Si", 0.25, 0.0, 0.1683], ["Si", 0.0, 0.75, 0.1683], ["Si", 0.25, 0.5, 0.1683], ["Si", 0.5, 0.25, 0.1683], ["Si", 0.75, 0.0, 0.1683], ["Si", 0.5, 0.75, 0.1683], ["Si", 0.75, 0.5, 0.1683], ["Si", 0.125, 0.125, 0.1263], ["Si", 0.375, 0.375, 0.1263], ["Si", 0.125, 0.625, 0.1263], ["Si", 0.375, 0.875, 0.1263], ["Si", 0.625, 0.125, 0.1263], ["Si", 0.875, 0.375, 0.1263], ["Si", 0.625, 0.625, 0.1263], ["Si", 0.875, 0.875, 0.1263], ["Si", 0.9978, 0.0024, 0.0868], ["Si", 0.25, 0.2554, 0.0808], ["Si", 0.0005, 0.4939, 0.083], ["Si", 0.2552, 0.7488, 0.0864], ["Si", 0.5055, 0.0008, 0.0785], ["Si", 0.755, 0.2435, 0.0842], ["Si", 0.4906, 0.5054, 0.0853], ["Si", 0.7508, 0.7493, 0.0836], ["Si", 0.1253, 0.3825, 0.0357], ["Si", 0.3741, 0.129, 0.0355], ["Si", 0.1292, 0.8785, 0.0496], ["Si", 0.3634, 0.6241, 0.0426], ["Si", 0.6264, 0.3791, 0.0486], ["Si", 0.8827, 0.1199, 0.0404], ["Si", 0.6489, 0.8778, 0.0358], ["Si", 0.8719, 0.618, 0.0425], ["Si", 0.0155, 0.2274, 0.9977], ["Si", 0.2142, 0.0155, 0.002], ["Si", 0.0162, 0.7425, 0.0102], ["Si", 0.2211, 0.545, 0.9948], ["Si", 0.498, 0.2819, 0.0039], ["Si", 0.8229, 0.9535, 0.9968], ["Si", 0.5859, 0.7643, 0.9775], ["Si", 0.7088, 0.5265, 0.0046], ["Si", 0.8842, 0.1495, 0.6262], ["O", 0.3353, 0.2299, 0.5124], ["O", 0.5982, 0.075, 0.8216], ["O", 0.4829, 0.5016, 0.7992], ["O", 0.405, 0.928, 0.8226], ["O", 0.2983, 0.269, 0.9196], ["O", 0.8457, 0.5498, 0.6909], ["O", 0.118, 0.1211, 0.9857], ["Si", 0.3683, 0.5939, 0.7872], ["O", 0.0125, 0.2182, 0.6392], ["Si", 0.9238, 0.8056, 0.7639], ["O", 0.9067, 0.8053, 0.8944], ["O", 0.5543, 0.8626, 0.7412], ["O", 0.7251, 0.4577, 0.9597], ["O", 0.4603, 0.4388, 0.5269], ["Si", 0.2375, 0.4093, 0.9148], ["O", 0.1969, 0.1573, 0.6901], ["O", 0.707, 0.9291, 0.679], ["O", 0.2482, 0.0098, 0.491], ["O", 0.9804, 0.7068, 0.7318], ["O", 0.9649, 0.0306, 0.8941], ["O", 0.7567, 0.6477, 0.8661], ["Si", 0.432, 0.7969, 0.7225], ["Si", 0.3458, 0.9336, 0.5778], ["O", 0.0899, 0.4184, 0.9274], ["Si", 0.6798, 0.9288, 0.7278], ["O", 0.5882, 0.4939, 0.462], ["O", 0.5007, 0.7228, 0.5977], ["O", 0.2551, 0.4493, 0.8687], ["O", 0.279, 0.0642, 0.5689], ["Si", 0.8524, 0.9395, 0.9047], ["O", 0.2982, 0.8377, 0.5424], ["Si", 0.3932, 0.7347, 0.6339], ["O", 0.4582, 0.8242, 0.9612], ["O", 0.6702, 0.5108, 0.7478], ["O", 0.7941, 0.8555, 0.7471], ["O", 0.0952, 0.1775, 0.5221], ["O", 0.7731, 0.1885, 0.6578], ["O", 0.8373, 0.0277, 0.8038], ["O", 0.0952, 0.6415, 0.5351], ["Si", 0.6026, 0.4626, 0.5116], ["O", 0.4256, 0.1094, 0.7667], ["O", 0.2017, 0.3863, 0.6564], ["O", 0.0757, 0.0752, 0.821], ["O", 0.3886, 0.1607, 0.8489], ["O", 0.8704, 0.7265, 0.5189], ["O", 0.9851, 0.4265, 0.544], ["O", 0.1147, 0.6517, 0.9854], ["O", 0.0159, 0.6294, 0.4592], ["O", 0.2409, 0.5285, 0.7801], ["Si", 0.4083, 0.8018, 0.8508], ["Si", 0.9787, 0.3313, 0.9127], ["O", 0.5925, 0.6227, 0.9958], ["O", 0.6401, 0.8144, 0.5328], ["O", 0.0035, 0.3625, 0.7926], ["Si", 0.9715, 0.0502, 0.7862], ["O", 0.9291, 0.3912, 0.4571], ["O", 0.3301, 0.8315, 0.8924], ["Lu", 0.1165, 0.4838, 0.8252], ["O", 0.5763, 0.294, 0.7684], ["O", 0.4124, 0.8937, 0.4279], ["Si", 0.6046, 0.4279, 0.9309], ["Si", 0.5541, 0.1709, 0.742], ["O", 0.7109, 0.7381, 0.4602], ["O", 0.714, 0.8524, 0.6057], ["O", 0.167, 0.5045, 0.592], ["Si", 0.221, 0.8653, 0.5007], ["Si", 0.3436, 0.3774, 0.5029], ["O", 0.8374, 0.1781, 0.5782], ["O", 0.8948, 0.999, 0.6316], ["O", 0.2658, 0.7633, 0.4671], ["O", 0.6742, 0.5843, 0.5269], ["Si", 0.8964, 0.7012, 0.8574], ["Si", 0.1166, 0.2715, 0.6726], ["O", 0.8653, 0.395, 0.8884], ["Si", 0.8049, 0.8854, 0.6442], ["O", 0.5039, 0.3538, 0.9598], ["O", 0.2166, 0.4421, 0.5149], ["Lu", 0.2256, 0.0419, 0.7376], ["O", 0.0475, 0.3421, 0.7102], ["O", 0.6366, 0.3288, 0.8957], ["Si", 0.1849, 0.5273, 0.6402], ["Si", 0.9487, 0.6556, 0.6851], ["O", 0.7944, 0.9853, 0.9486], ["Si", 0.2305, 0.1251, 0.5243], ["O", 0.8924, 0.8891, 0.4313], ["O", 0.4112, 0.6706, 0.7469], ["O", 0.8888, 0.7686, 0.6582], ["O", 0.6678, 0.3957, 0.6754], ["O", 0.5461, 0.7643, 0.8647], ["O", 0.7031, 0.4182, 0.8233], ["Si", 0.6388, 0.257, 0.6591], ["Si", 0.0096, 0.7095, 0.5025], ["O", 0.5398, 0.199, 0.6932], ["Si", 0.6356, 0.6794, 0.8926], ["O", 0.7844, 0.2025, 0.8505], ["O", 0.9026, 0.7663, 0.8111], ["O", 0.0032, 0.6043, 0.8571], ["O", 0.0222, 0.9257, 0.7627], ["Si", 0.5896, 0.8312, 0.5796], ["O", 0.3728, 0.3916, 0.4525], ["O", 0.4991, 0.9549, 0.5758], ["O", 0.5635, 0.554, 0.9078], ["O", 0.5819, 0.2478, 0.6135], ["O", 0.0891, 0.1029, 0.429], ["O", 0.9393, 0.2601, 0.955], ["Si", 0.1112, 0.4972, 0.5467], ["Lu", 0.6521, 0.1873, 0.5597], ["Si", 0.7365, 0.069, 0.8377], ["O", 0.0721, 0.8461, 0.4998], ["O", 0.2895, 0.495, 0.953], ["O", 0.3164, 0.889, 0.7234], ["O", 0.3177, 0.8602, 0.6206], ["O", 0.67, 0.7542, 0.9353], ["O", 0.7819, 0.1783, 0.4759], ["Si", 0.0705, 0.1034, 0.8707], ["O", 0.3065, 0.6166, 0.6423], ["Si", 0.4528, 0.0668, 0.8164], ["O", 0.0448, 0.2472, 0.8774], ["Si", 0.9652, 0.3065, 0.7496], ["O", 0.4145, 0.0454, 0.9214], ["Si", 0.3293, 0.1433, 0.8952], ["Si", 0.7485, 0.341, 0.8628], ["Si", 0.6065, 0.4331, 0.7851], ["O", 0.9838, 0.1536, 0.7512], ["O", 0.7389, 0.9681, 0.8736], ["O", 0.6793, 0.344, 0.5256], ["Si", 0.3643, 0.9065, 0.9338], ["Si", 0.7252, 0.7138, 0.5097], ["O", 0.2028, 0.0679, 0.8882], ["O", 0.2458, 0.9281, 0.9627], ["O", 0.9277, 0.846, 0.9874], ["O", 0.6641, 0.0703, 0.7437], ["Lu", 0.9279, 0.2739, 0.5127], ["O", 0.4689, 0.7624, 0.6754], ["O", 0.8257, 0.3384, 0.7351], ["O", 0.3487, 0.6931, 0.825], ["O", 0.0707, 0.6002, 0.6629], ["Si", 0.7551, 0.4501, 0.7116], ["O", 0.5952, 0.0883, 0.4358]]}, "structure_after_r2scan": {"lattice_angstrom": [[10.88, 0.0, 0.0], [0.0, 10.88, 0.0], [0.0, 0.0, 32.314]], "sites_fractional": [["Si", 0.992, 0.992, 0.4093], ["Si", 0.1834, 0.2071, 0.4092], ["Si", 0.9754, 0.5187, 0.4312], ["Si", 0.3068, 0.7954, 0.4208], ["Si", 0.5011, 0.0066, 0.409], ["Si", 0.7143, 0.1886, 0.4311], ["Si", 0.4899, 0.4717, 0.4255], ["Si", 0.7784, 0.797, 0.418], ["Si", 0.1142, 0.3976, 0.3859], ["Si", 0.3589, 0.1291, 0.375], ["Si", 0.1369, 0.8658, 0.3786], ["Si", 0.3892, 0.626, 0.3842], ["Si", 0.6218, 0.3522, 0.3853], ["Si", 0.8612, 0.1279, 0.378], ["Si", 0.6327, 0.8824, 0.3727], ["Si", 0.8643, 0.6279, 0.3809], ["Si", 0.9981, 0.2568, 0.3397], ["Si", 0.245, 0.9952, 0.3341], ["Si", 0.0003, 0.7438, 0.3379], ["Si", 0.2541, 0.5032, 0.3402], ["Si", 0.4979, 0.2504, 0.3366], ["Si", 0.7539, 0.005, 0.3325], ["Si", 0.5033, 0.7474, 0.3367], ["Si", 0.7419, 0.4931, 0.34], ["Si", 0.125, 0.125, 0.2946], ["Si", 0.375, 0.375, 0.2946], ["Si", 0.125, 0.625, 0.2946], ["Si", 0.375, 0.875, 0.2946], ["Si", 0.625, 0.125, 0.2946], ["Si", 0.875, 0.375, 0.2946], ["Si", 0.625, 0.625, 0.2946], ["Si", 0.875, 0.875, 0.2946], ["Si", 0.0, 0.0, 0.2525], ["Si", 0.25, 0.25, 0.2525], ["Si", 0.0, 0.5, 0.2525], ["Si", 0.25, 0.75, 0.2525], ["Si", 0.5, 0.0, 0.2525], ["Si", 0.75, 0.25, 0.2525], ["Si", 0.5, 0.5, 0.2525], ["Si", 0.75, 0.75, 0.2525], ["Si", 0.125, 0.375, 0.2104], ["Si", 0.375, 0.125, 0.2104], ["Si", 0.125, 0.875, 0.2104], ["Si", 0.375, 0.625, 0.2104], ["Si", 0.625, 0.375, 0.2104], ["Si", 0.875, 0.125, 0.2104], ["Si", 0.625, 0.875, 0.2104], ["Si", 0.875, 0.625, 0.2104], ["Si", 0.0, 0.25, 0.1683], ["Si", 0.25, 0.0, 0.1683], ["Si", 0.0, 0.75, 0.1683], ["Si", 0.25, 0.5, 0.1683], ["Si", 0.5, 0.25, 0.1683], ["Si", 0.75, 0.0, 0.1683], ["Si", 0.5, 0.75, 0.1683], ["Si", 0.75, 0.5, 0.1683], ["Si", 0.125, 0.125, 0.1263], ["Si", 0.375, 0.375, 0.1263], ["Si", 0.125, 0.625, 0.1263], ["Si", 0.375, 0.875, 0.1263], ["Si", 0.625, 0.125, 0.1263], ["Si", 0.875, 0.375, 0.1263], ["Si", 0.625, 0.625, 0.1263], ["Si", 0.875, 0.875, 0.1263], ["Si", 0.9978, 0.0043, 0.0867], ["Si", 0.2507, 0.2568, 0.0811], ["Si", 0.0022, 0.4932, 0.0836], ["Si", 0.2564, 0.747, 0.087], ["Si", 0.5087, 0.0006, 0.0785], ["Si", 0.7547, 0.2439, 0.0842], ["Si", 0.4853, 0.5117, 0.0847], ["Si", 0.7517, 0.7488, 0.0839], ["Si", 0.1308, 0.3878, 0.0362], ["Si", 0.3788, 0.1327, 0.0357], ["Si", 0.1348, 0.8831, 0.0509], ["Si", 0.3845, 0.6528, 0.04], ["Si", 0.63, 0.3866, 0.0501], ["Si", 0.8859, 0.1257, 0.0398], ["Si", 0.6533, 0.8797, 0.0363], ["Si", 0.8786, 0.6215, 0.0435], ["Si", 0.023, 0.2339, 0.9984], ["Si", 0.219, 0.0198, 0.0027], ["Si", 0.0222, 0.7482, 0.0115], ["Si", 0.2321, 0.5556, 0.9998], ["Si", 0.5035, 0.2918, 0.0043], ["Si", 0.8278, 0.9562, 0.9981], ["Si", 0.5917, 0.7694, 0.9785], ["Si", 0.7184, 0.529, 0.0053], ["Si", 0.8848, 0.1733, 0.6272], ["O", 0.3284, 0.2456, 0.5095], ["O", 0.607, 0.1126, 0.8223], ["O", 0.4926, 0.5254, 0.799], ["O", 0.4289, 0.9458, 0.824], ["O", 0.3022, 0.2834, 0.9208], ["O", 0.85, 0.5696, 0.6891], ["O", 0.1223, 0.1245, 0.9861], ["Si", 0.3752, 0.6137, 0.7873], ["O", 0.0119, 0.2433, 0.6409], ["Si", 0.9286, 0.8247, 0.7612], ["O", 0.911, 0.833, 0.8899], ["O", 0.5584, 0.8822, 0.7409], ["O", 0.7387, 0.4574, 0.9609], ["O", 0.4589, 0.4495, 0.5255], ["Si", 0.2478, 0.4269, 0.9175], ["O", 0.2018, 0.1823, 0.6894], ["O", 0.7044, 0.9517, 0.6777], ["O", 0.2446, 0.0237, 0.4904], ["O", 0.986, 0.731, 0.7275], ["O", 0.9671, 0.0576, 0.8959], ["O", 0.7693, 0.6628, 0.8661], ["Si", 0.4343, 0.8183, 0.7228], ["Si", 0.3421, 0.9566, 0.5767], ["O", 0.0987, 0.4382, 0.9273], ["Si", 0.6829, 0.9494, 0.7269], ["O", 0.5915, 0.5032, 0.4613], ["O", 0.5017, 0.75, 0.5975], ["O", 0.2709, 0.4727, 0.872], ["O", 0.2735, 0.0856, 0.5676], ["Si", 0.8557, 0.9627, 0.9047], ["O", 0.2918, 0.8563, 0.5432], ["Si", 0.3929, 0.7612, 0.6332], ["O", 0.4711, 0.8388, 0.9597], ["O", 0.6803, 0.5338, 0.7482], ["O", 0.7996, 0.8765, 0.7447], ["O", 0.0893, 0.1926, 0.5205], ["O", 0.7746, 0.2101, 0.6593], ["O", 0.8418, 0.0383, 0.8041], ["O", 0.0899, 0.6571, 0.5349], ["Si", 0.6011, 0.4787, 0.5112], ["O", 0.4329, 0.1311, 0.7682], ["O", 0.2011, 0.4124, 0.6558], ["O", 0.0789, 0.0904, 0.8219], ["O", 0.3909, 0.1762, 0.8499], ["O", 0.866, 0.7407, 0.518], ["O", 0.9889, 0.4393, 0.545], ["O", 0.1216, 0.6574, 0.9876], ["O", 0.013, 0.6424, 0.4587], ["O", 0.2497, 0.5421, 0.7823], ["Si", 0.4221, 0.8177, 0.8514], ["Si", 0.99, 0.3484, 0.9132], ["O", 0.6056, 0.6246, 0.9939], ["O", 0.6383, 0.8349, 0.5315], ["O", 0.0076, 0.3865, 0.7937], ["Si", 0.9752, 0.0681, 0.7865], ["O", 0.9255, 0.407, 0.4579], ["O", 0.3408, 0.8481, 0.892], ["Lu", 0.127, 0.4997, 0.8287], ["O", 0.5846, 0.3171, 0.7681], ["O", 0.4144, 0.8996, 0.4297], ["Si", 0.6196, 0.4327, 0.9311], ["Si", 0.5608, 0.1923, 0.743], ["O", 0.7057, 0.7509, 0.4594], ["O", 0.7127, 0.8854, 0.6034], ["O", 0.1795, 0.5204, 0.5891], ["Si", 0.2169, 0.8796, 0.5005], ["Si", 0.3413, 0.3927, 0.5004], ["O", 0.8366, 0.2005, 0.5795], ["O", 0.897, 0.0228, 0.6326], ["O", 0.2647, 0.7745, 0.4685], ["O", 0.6644, 0.6045, 0.5271], ["Si", 0.9047, 0.7222, 0.8553], ["Si", 0.1194, 0.2969, 0.6728], ["O", 0.8776, 0.4134, 0.8885], ["Si", 0.8031, 0.9105, 0.6428], ["O", 0.5158, 0.3584, 0.9593], ["O", 0.2155, 0.4616, 0.5114], ["Lu", 0.2304, 0.0683, 0.7375], ["O", 0.0573, 0.3643, 0.7123], ["O", 0.6533, 0.3358, 0.8952], ["Si", 0.1865, 0.551, 0.6372], ["Si", 0.9488, 0.6782, 0.6814], ["O", 0.8007, 0.9941, 0.9501], ["Si", 0.225, 0.1413, 0.5223], ["O", 0.8899, 0.896, 0.4316], ["O", 0.4117, 0.6909, 0.7463], ["O", 0.8829, 0.7897, 0.6555], ["O", 0.6687, 0.4161, 0.6764], ["O", 0.5568, 0.772, 0.8656], ["O", 0.711, 0.4395, 0.8237], ["Si", 0.6402, 0.2776, 0.6597], ["Si", 0.0053, 0.7236, 0.5015], ["O", 0.5427, 0.2184, 0.6941], ["Si", 0.6481, 0.6887, 0.8936], ["O", 0.8053, 0.2258, 0.8461], ["O", 0.9067, 0.7773, 0.8076], ["O", 0.0162, 0.6303, 0.8573], ["O", 0.026, 0.9457, 0.7619], ["Si", 0.588, 0.8576, 0.5778], ["O", 0.3735, 0.4067, 0.4507], ["O", 0.4953, 0.9792, 0.5732], ["O", 0.581, 0.5596, 0.9079], ["O", 0.5836, 0.2666, 0.6143], ["O", 0.0857, 0.1095, 0.4288], ["O", 0.9531, 0.2721, 0.9546], ["Si", 0.1135, 0.5131, 0.5451], ["Lu", 0.6517, 0.2066, 0.5598], ["Si", 0.7454, 0.0936, 0.8373], ["O", 0.0682, 0.8603, 0.4987], ["O", 0.2991, 0.5039, 0.9574], ["O", 0.3202, 0.9131, 0.7255], ["O", 0.3186, 0.888, 0.6207], ["O", 0.68, 0.7623, 0.9364], ["O", 0.7742, 0.1925, 0.4763], ["Si", 0.0757, 0.122, 0.8714], ["O", 0.3052, 0.6435, 0.6407], ["Si", 0.4632, 0.0879, 0.8178], ["O", 0.058, 0.2679, 0.8769], ["Si", 0.971, 0.3293, 0.7507], ["O", 0.419, 0.0612, 0.9228], ["Si", 0.3331, 0.1577, 0.8966], ["Si", 0.7626, 0.3595, 0.8617], ["Si", 0.6157, 0.4556, 0.7852], ["O", 0.988, 0.1759, 0.7531], ["O", 0.7402, 0.0002, 0.8754], ["O", 0.6828, 0.3652, 0.5272], ["Si", 0.3733, 0.9197, 0.9342], ["Si", 0.7206, 0.7306, 0.5088], ["O", 0.2067, 0.0821, 0.889], ["O", 0.2533, 0.9347, 0.9629], ["O", 0.9316, 0.8483, 0.9877], ["O", 0.6694, 0.0898, 0.7443], ["Lu", 0.9223, 0.2912, 0.5124], ["O", 0.4664, 0.7869, 0.6752], ["O", 0.8329, 0.3603, 0.7346], ["O", 0.3569, 0.7157, 0.8241], ["O", 0.0683, 0.6246, 0.6573], ["Si", 0.7606, 0.4714, 0.7112], ["O", 0.592, 0.0952, 0.4367]]}, "definitions": "The barrier for holes is the channel's valence edge less the insulator's, and that for electrons is the insulator's conduction edge less the channel's. By our own rule, the glass's valence edge passes over one filled level for every 20 anions, which in oxides usually puts it 0.2 to 0.7 eV under the highest, and with nitrogen can put it further. Its conduction edge passes over up to as many empty levels that are spread over fewer than ten atoms.", "run_times": ["r²SCAN and HSE06 on the channel's crystal in our DFT code (8 atoms): 26 s on 16 vCPUs (Intel Xeon).", "melt, quench and vibrations of the glass with PET-MAD, 6 runs (115 atoms): 2,272 to 2,447 s each on 4 vCPUs (AMD EPYC).", "r²SCAN relaxation of the glass in our DFT code, 6 runs (115 atoms): 280 to 426 s each on 16 vCPUs (AMD EPYC, Intel Xeon).", "levels of the glass in our DFT code, once with HSE06 and twice with dielectric-dependent PBE0, 6 runs (115 atoms): 407 to 612 s each on 16 vCPUs (AMD EPYC, Intel Xeon).", "melt and quench of the insulator on the channel with PET-MAD, 10 runs (228 atoms): 899 to 1,506 s each on 16 vCPUs (AMD EPYC, Intel Xeon).", "r²SCAN relaxation of the stack in our DFT code, 10 runs (228 atoms): 119 to 189 s each on 16 vCPUs (AMD EPYC, Intel Xeon)."]}